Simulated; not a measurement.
{"formula": "Na2MnF5", "space_group": "P2_1/c", "property": "electric field gradients and quadrupole couplings", "method": {"name": "r²SCAN+U (U = 1.7 eV on Mn)", "program": "dft", "known_error": "In our tests on 74 crystals, none a known magnet or with a U, 83 quadrupole couplings lay typically 10% from the measured ones, but small ones can be far off, and in four salts with nearly degenerate d orbitals Fe's Mössbauer splittings were mostly 1.6 to 3 times too large."}, "notes": ["The gradients are for atoms at rest. Vzz is the tensor's principal value of largest size. A coupling is the size of eQVzz/h, for the isotope's tabulated quadrupole moment Q (Stone, IAEA, INDC(NDS)-0833, 2021). A site's number counts its element's sites in the structure's order.", "The gradients are those of the magnetic state, whose order, uneven filling of the orbitals or slight distortion can give a site a gradient or an asymmetry that the structure's symmetry forbids. Where it makes a site's atoms differ, the largest is given. An NQR line leaves out the hyperfine field of that order, which would split it.", "The remaining notes are on the crystal's structure and ground state.", "In our tests on five chlorides and bromides, the gap in r²SCAN with a U was up to 1.5 eV too narrow. We have tested no fluoride, whose gap may be several eV too narrow.", "r²SCAN+U can choose the wrong magnetic order, or give one to a crystal that really has none."], "caution": "The crystal's structure or ground state is in some doubt; see the notes after the results.", "values": {"sites": {"Na1": {"Vzz_1e21_V_per_m2": -0.51, "asymmetry": 0.26, "Vzz_axis": "towards a neighbouring F", "isotope": "23Na", "quadrupole_coupling_size_MHz": 1.29, "highest_NQR_line_MHz": 0.651}, "Na2": {"Vzz_1e21_V_per_m2": 0.75, "asymmetry": 0.45, "Vzz_axis": "at 42° to its shortest bond (to F)", "isotope": "23Na", "quadrupole_coupling_size_MHz": 1.88, "highest_NQR_line_MHz": 0.971}, "Mn1": {"Vzz_1e21_V_per_m2": -6.26, "asymmetry": 0.28, "isotope": "55Mn", "quadrupole_coupling_size_MHz": 49.9, "highest_NQR_line_MHz": 14.8}, "Mn2": {"Vzz_1e21_V_per_m2": -5.64, "asymmetry": 0.28, "isotope": "55Mn", "quadrupole_coupling_size_MHz": 45.0, "highest_NQR_line_MHz": 13.3}, "F1": {"Vzz_1e21_V_per_m2": 9.05, "asymmetry": 0.06}, "F2": {"Vzz_1e21_V_per_m2": 10.2, "asymmetry": 0.27}, "F3": {"Vzz_1e21_V_per_m2": 4.44, "asymmetry": 0.62}, "F4": {"Vzz_1e21_V_per_m2": 9.07, "asymmetry": 0.19}, "F5": {"Vzz_1e21_V_per_m2": 9.74, "asymmetry": 0.1}}}, "structure": {"cell": {"a": 7.704, "b": 5.21, "c": 10.801, "beta": 108.87}, "sites": [["Na", "4e", 0.1503, 0.0145, 0.3698], ["Na", "4e", 0.3443, 0.5637, 0.182], ["Mn", "2a", 0, 0, 0], ["Mn", "2b", 0.5, 0, 0], ["F", "4e", 0.0504, 0.6501, 0.6675], ["F", "4e", 0.11, 0.1973, 0.5728], ["F", "4e", 0.2503, 0.6709, 0.5027], ["F", "4e", 0.3787, 0.2147, 0.8615], ["F", "4e", 0.4957, 0.749, 0.8767]], "relaxed_in": "r²SCAN+U (U = 1.7 eV on Mn)", "starting_structure": "a calculated one from the Materials Project"}, "ground_state": {"method": "r²SCAN+U", "program": "dft", "energy_above_hull_meV_per_atom": 0, "magnetic_order": "antiferromagnetic"}, "notes_on_the_results": {"notes": ["The remaining notes are on the crystal's structure and ground state.", "The electrons with a U may settle in several states, and this is the lowest that a search found in this cell."]}, "run_times": {"this_property": ["r²SCAN+U single point with electric field gradients (32 atoms, 96 k-points, spin-polarised): 66 s on 16 vCPUs (AMD EPYC)."]}}